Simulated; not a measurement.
{"formula": "BaLaMgSbO6", "space_group": "F-43m", "property": "orbital make-up of the electronic states", "method": {"name": "r²SCAN, with Löwdin's projections of the states", "program": "our DFT code", "known_error": "In our tests on 61 crystals, our DFT code and VASP agreed within 0.05 eV on a centre and 1 point on a share nine times in ten, but another choice of orbitals often changes a share by 10 to 60% of itself, and typically moves a centre by 0.1 eV, or by 0.3 for an early metal's d and 0.7 for a metal's p."}, "notes": ["Our DFT code projects the states on free atoms' orbitals, made orthogonal by Löwdin's method, and our own script averages over energy, so counts and shares are approximate.", "A shell's centre is the mean energy of the middle 80% of its filled states, over all its element's atoms, and its marks are the means around their 10% and 90% points. Its count includes its share of the bonds, so a formally empty shell has one too.", "What a shell has below the lowest energy that is counted, as in the 2s bands of N, O and F, is left out, so its count can be short.", "Energies are from the valence-band top, and states are counted down to −12 eV, or −17 for Ba 5p and Sb 5s. A shell may have gaps between its marks, so its centre is a mean and needn't be a level. Weight in a distant band can pull a mark far out, and the centre too.", "The shares of the highest filled and the lowest empty state are means over any states that are degenerate with them. Those within 0.3 eV can differ, since a flatter band nearby can outweigh that state.", "The rest of the states lies in shells that aren't named, such as most elements' outer s, or in no orbital, as between the atoms. Most metals' empty p shells aren't projected on, so their neighbours' counts and shares take in part of that weight.", "The empty d shell of Ba is projected on for the shares, and not for the counts.", "The d shells of Ba and La are wide enough to take in part of the neighbours' states, so their weight in the filled states can be too high.", "The f shell of La is empty in the free atom, so its count is mixed in from other states, and its weight in the filled states depends much on the projection.", "r²SCAN puts the empty f levels of La too low, so their share of the lowest empty states can be too high.", "These states are calculated without spin–orbit coupling, which would split Ba 5p and Sb 5p.", "The remaining notes are on the crystal's structure and ground state.", "The gap in r²SCAN is typically 20 to 30% too narrow, by our tests."], "caution": "The crystal's structure or ground state is in some doubt; see the notes after the results.", "values": {"filled_shells": {"Ba 5p": {"electrons_per_atom": 5.9, "centre_eV": -9.89, "lower_mark_eV": -10.1, "upper_mark_eV": -8.0}, "La 5d": {"electrons_per_atom": 1.1, "centre_eV": -2.25, "lower_mark_eV": -4.7, "upper_mark_eV": -1.1}, "La 4f": {"electrons_per_atom": 0.2, "centre_eV": -1.41, "lower_mark_eV": -3.7, "upper_mark_eV": -0.4}, "Sb 5s": {"electrons_per_atom": 0.6, "centre_eV": -7.5, "lower_mark_eV": -8.1, "upper_mark_eV": -7.1}, "Sb 5p": {"electrons_per_atom": 1.0, "centre_eV": -4.32, "lower_mark_eV": -5.1, "upper_mark_eV": -3.0}, "O 2p": {"electrons_per_atom": 5.2, "centre_eV": -1.87, "lower_mark_eV": -4.8, "upper_mark_eV": -0.4}}, "shares_within_0.3_eV_of_the_valence_band_top_percent": {"O 2p": 96, "Ba 5d": 1, "La 5d": 1, "La 4f": 1, "the rest": 2}, "shares_within_0.3_eV_of_the_conduction_band_bottom_percent": {"La 4f": 97, "O 2p": 1, "La 5d": 1}, "shares_of_the_highest_filled_state_percent": {"O 2p": 97, "La 4f": 2, "the rest": 1}, "shares_of_the_lowest_empty_state_percent": {"La 4f": 98, "O 2p": 1, "the rest": 1}}, "structure": {"cell": {"a": 8.038}, "sites": [["Ba", "4a", 0, 0, 0], ["La", "4b", 0.5, 0.5, 0.5], ["Mg", "4c", 0.25, 0.25, 0.25], ["Sb", "4d", 0.75, 0.75, 0.75], ["O", "24g", 0.5048, 0.25, 0.25]], "relaxed_in": "r²SCAN", "starting_structure": "a calculated one from the Alexandria database"}, "ground_state": {"method": "r²SCAN", "program": "our DFT code", "energy_above_hull_meV_per_atom": 50, "magnetic_order": "none"}, "notes_on_the_results": {"notes": ["The highest energy at which Ba 5p holds most of the states is −9.56 eV, and the next band begins 1.20 eV above that.", "The remaining notes are on the crystal's structure and ground state.", "The crystal lies 50 meV per atom above another structure of this formula, one from our own calculations in space group P2_1/m."]}, "run_times": {"this_property": ["Our DFT code, r²SCAN single point with density of states, 2 runs (10 atoms, 6×6×6 k-mesh, 12×12×12 k-mesh for the density of states): 9 to 10 s each on 16 vCPUs (AMD EPYC).", "Of these, the runs added for the analysis of the shells (methods run: r²SCAN) used 2.4 vCPU-minutes.", "Of these, the runs added for the analysis of the band edges (methods run: r²SCAN) used 2.7 vCPU-minutes.", "A calculation may also rest on runs that weren't added for it."]}}